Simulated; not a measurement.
{"formula": "KCdCl2F", "space_group": "P2_1/m", "property": "refractive index and optical absorption", "method": {"name": "r²SCAN+rVV10 by independent particles, moved to HSE06's gap, without excitons, local fields, phonons or spin–orbit coupling", "program": "dft", "known_error": "In our tests on 54 crystals with direct gaps over 1.2 eV, it missed the refractive index measured below the gap by 3% on average, while Abbe numbers were about a quarter too high, and absorption near the edge was often only half the measured."}, "notes": ["The onsets rest on HSE06's gap, which is too narrow in such halides, and leave out excitons, which lower a real edge and so take back part of that error. In our tests on five, that gap lay from 1.5 eV under the measured edge of absorption to 0.3 above it.", "The remaining notes are on the crystal's structure and ground state.", "The gap of a halide in r²SCAN+rVV10 is typically 25 to 35% too narrow, by our tests."], "values": {"refractive_index_at_long_wavelengths": 1.68, "electronic_permittivity": 2.82, "refractive_index_at_589_nm": 1.7, "refractive_index_at_589_nm_by_polarisation": {"nearly perpendicular to the bc plane": 1.67, "at 4° from c": 1.7, "along b": 1.74}, "birefringence_at_long_wavelengths": 0.06, "birefringence_at_589_nm": 0.066, "abbe_number": 43, "onset_of_direct_absorption_at_1_per_μm_eV": 5.37, "onset_above_band_gap_eV": 0.25, "onset_of_direct_absorption_at_10_per_μm_eV": 6.13, "direct_absorption_at_589_nm_per_μm": 0, "efficiency_of_an_ideal_solar_cell_0.5_μm_thick_by_direct_absorption_percent": 0.0}, "structure": {"cell": {"a": 7.298, "b": 3.97, "c": 8.105, "beta": 101.87}, "sites": [["K", "2e", 0.1543, 0.25, 0.3595], ["Cd", "2e", 0.3409, 0.25, 0.8228], ["Cl", "2e", 0.5934, 0.25, 0.3654], ["Cl", "2e", 0.7096, 0.25, -0.0367], ["F", "2e", 0.0612, 0.25, 0.6785]], "relaxed_in": "r²SCAN+rVV10", "starting_structure": "a calculated one from the Alexandria database"}, "ground_state": {"method": "r²SCAN+rVV10", "program": "dft", "energy_above_hull_meV_per_atom": 43, "magnetic_order": "none"}, "notes_on_the_results": {"notes": ["Every transition is moved up by 0.88 eV, which makes the least direct gap 5.29 eV, as in HSE06. The band gap in HSE06 is 5.12 eV, and without phonons nothing is absorbed between the two.", "The transition across r²SCAN+rVV10's least direct gap, at Γ, is weak: its Kane energy 2|p|²/m is 0.89 eV, as a mean over polarisations. The first transition at that point whose mean Kane energy is 1 eV or more lies 0.51 eV higher.", "Some polarisation reaches 1 per μm at 5.30 eV, and at 5.87 eV all of them do, a spread of 0.57 eV. The first polarisation lies at 10° from c and the last perpendicular to the bc plane, 81° apart.", "Up to 12 eV, the mean ε₂, smoothed by 0.1 eV, has peaks of 1.7 at 7.2 eV, 4.0 at 9.0 eV and 3.6 at 11.0 eV."]}, "run_times": {"this_property": ["HSE06 single point with band energies, 2 runs (10 atoms, 30 k-points): 18 s (bands at 10 k-points) and 20 s (bands at 1 k-point) on 16 vCPUs (Intel Xeon).", "r²SCAN+rVV10 single point with independent-particle optics (10 atoms, 72 k-points, 36-point k-mesh for the optics, 94 bands, k·p interpolation between the k-points): 55 s on 4 vCPUs (Intel Xeon).", "r²SCAN+rVV10 single point with independent-particle optics (10 atoms, 72 k-points, 1 k-point for the optics, 23 empty bands): 34 s on 4 vCPUs (Intel Xeon).", "Together these used 16 vCPU-minutes."]}}